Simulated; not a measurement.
{"formula": "KMgF3", "space_group": "Pm-3m", "property": "the elastic constants, and the bulk, shear and Young's moduli", "method": {"name": "small strains, starting from the crystal as relaxed in r²SCAN+rVV10", "program": "our DFT code", "run_in": "r²SCAN+rVV10", "as_run": ["Our DFT code strained the relaxed crystal, in r²SCAN+rVV10."], "in_general": "The cell is strained slightly along each independent direction, its atoms are relaxed, and the elastic constants are read from the stresses, in the ground state's own method and magnetic order. The moduli are Hill's means for a dense polycrystal at 0 K. They say how a perfect crystal gives at first, and nothing of when it yields or breaks. Our DFT code, VASP or ABINIT gives the forces and stresses, and our own scripts fit the constants to them. Outside our DFT code they also relax the atoms, and they correct VASP's stress for its cutoff."}, "notes": ["Our DFT code strained the relaxed crystal, in r²SCAN+rVV10."], "values": {"bulk_modulus_in_GPa": 81, "shear_modulus_in_GPa": 54, "Young's_modulus_in_GPa": 132}, "structure": {"cell": {"a": 3.962}, "sites": [["K", "1a", 0, 0, 0], ["Mg", "1b", 0.5, 0.5, 0.5], ["F", "3c", 0, 0.5, 0.5]], "relaxed_in": "r²SCAN+rVV10", "starting_structure": "a measured one from the Crystallography Open Database"}, "notes_on_the_results": {"notes": ["Elastic constants in GPa (atoms relaxed under strains of about 1%): C₁₁ = 157, C₁₂ = 43.4, C₄₄ = 51.6.", "A polycrystal, by Hill's mean: bulk modulus 81.3 GPa, shear modulus 53.6 GPa, Young's modulus 132 GPa, Poisson's ratio 0.23."]}, "run_times": {"this_calculation": ["Our DFT code, r²SCAN+rVV10 relaxation in a fixed cell for the elastic constants, 2 runs (5 atoms, 250 k-points, 1 step): 5 s each on 4 vCPUs (AMD EPYC)."]}}